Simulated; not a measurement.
{"formula": "In7AlP8", "space_group": "F-43m", "property": "infrared spectrum", "method": {"name": "r²SCAN+rVV10, from the harmonic vibrations at Γ and the Born charges, with the response to a field in r²SCAN", "program": "dft", "known_error": "In our tests of r²SCAN on 200 measured infrared and Raman lines of 41 crystals, half of the frequencies were within 1.6% and nine in ten within 7%, soft ones worst, but no intensity was compared with a measurement."}, "notes": ["By symmetry, the optical modes are 3A1 + 3E, seen in Raman spectra alone; 8T2, seen in both Raman and infrared spectra; and 4T1, seen in neither.", "The lines are at their harmonic, transverse frequencies. Stability away from Γ wasn't calculated. Intensities are areas, averaged over directions and for a mole of the formula as it's written. A relative one has the largest as 100, and is null where symmetry forbids the line. Only the main shares of the kinetic energy are given. A line with no motion named may still stretch bonds.", "The remaining notes are on the crystal's structure and ground state.", "The gap in r²SCAN+rVV10 is typically 20 to 30% too narrow, by our tests."], "structure": {"cell": {"a": 11.663}, "sites": [["In", "4a", 0, 0, 0], ["In", "24g", 0.0006, 0.25, 0.25], ["Al", "4b", 0.5, 0.5, 0.5], ["P", "16e", 0.3806, 0.3806, 0.3806], ["P", "16e", 0.875, 0.875, 0.875]], "relaxed_in": "r²SCAN+rVV10", "starting_structure": "an ordered model of a disordered alloy, made by putting other elements into a structure from the Materials Project or the Crystallography Open Database and relaxing it with the learned potential PET-OMat"}, "values": {"infrared_active_lines": 8, "strongest_line_cm-1": 305, "its_intensity_km_per_mol": 3949, "total_intensity_km_per_mol": 6480, "highest_polar_longitudinal_frequency_cm-1": 398, "lines": [{"frequency_cm-1": 54, "symmetry": "T1", "relative_intensity": null, "raman_active": false, "kinetic_energy": "In 82%, P 18%"}, {"frequency_cm-1": 55, "symmetry": "E", "relative_intensity": null, "raman_active": true, "kinetic_energy": "In 83%, P 17%"}, {"frequency_cm-1": 56, "symmetry": "T2", "relative_intensity": 0, "raman_active": true, "kinetic_energy": "In 80%, P 18%"}, {"frequency_cm-1": 67, "symmetry": "T1", "relative_intensity": null, "raman_active": false, "kinetic_energy": "In 86%"}, {"frequency_cm-1": 88, "symmetry": "T2", "relative_intensity": 0, "raman_active": true, "kinetic_energy": "In 66%, P 21%"}, {"frequency_cm-1": 166, "symmetry": "A1", "relative_intensity": null, "raman_active": true, "kinetic_energy": "In 98%"}, {"frequency_cm-1": 177, "symmetry": "T2", "relative_intensity": 0, "raman_active": true, "kinetic_energy": "In 98%"}, {"frequency_cm-1": 225, "symmetry": "T2", "relative_intensity": 8, "raman_active": true, "kinetic_energy": "In 45%, P 30%, Al 25%"}, {"frequency_cm-1": 305, "symmetry": "T2", "relative_intensity": 100, "raman_active": true, "kinetic_energy": "P 83%, In 17%", "motion": "stretches In–P"}, {"frequency_cm-1": 306, "symmetry": "E", "relative_intensity": null, "raman_active": true, "kinetic_energy": "P 86%", "motion": "stretches In–P"}, {"frequency_cm-1": 306, "symmetry": "T1", "relative_intensity": null, "raman_active": false, "kinetic_energy": "P 83%, In 17%", "motion": "stretches In–P"}, {"frequency_cm-1": 322, "symmetry": "T2", "relative_intensity": 10, "raman_active": true, "kinetic_energy": "P 85%, In 15%", "motion": "stretches In–P"}, {"frequency_cm-1": 327, "symmetry": "T1", "relative_intensity": null, "raman_active": false, "kinetic_energy": "P 85%", "motion": "stretches In–P"}, {"frequency_cm-1": 332, "symmetry": "A1", "relative_intensity": null, "raman_active": true, "kinetic_energy": "P 100%"}, {"frequency_cm-1": 334, "symmetry": "E", "relative_intensity": null, "raman_active": true, "kinetic_energy": "P 98%", "motion": "stretches In–P"}, {"frequency_cm-1": 341, "symmetry": "T2", "relative_intensity": 3, "raman_active": true, "kinetic_energy": "P 96%", "motion": "stretches In–P"}, {"frequency_cm-1": 343, "symmetry": "A1", "relative_intensity": null, "raman_active": true, "kinetic_energy": "P 98%", "motion": "stretches In–P"}, {"frequency_cm-1": 383, "symmetry": "T2", "relative_intensity": 43, "raman_active": true, "kinetic_energy": "Al 57%, P 43%", "motion": "stretches Al–P"}]}, "ground_state": {"method": "r²SCAN+rVV10", "program": "dft", "energy_above_hull_meV_per_atom": 9, "magnetic_order": "none"}, "notes_on_the_results": {"notes": ["The Born charges, as means over directions and each element's atoms, are 2.54 for In, 2.29 for Al and −2.51 for P. A flat surface's strongest phonon polariton, at which the permittivity is −1, lies at 396 cm⁻¹."]}, "run_times": {"this_property": ["r²SCAN+rVV10 finite-difference Γ-point phonons with their ground state (16 atoms, 4×4×4 k-mesh): 54 s on 16 vCPUs (AMD EPYC).", "r²SCAN DFPT permittivity and Born charges with their ground state (16 atoms, 4×4×4 k-mesh, 4×4×4 k-mesh for the density and further k-points of its own for the field's response): 43 s on 16 vCPUs (AMD EPYC).", "Together these used 26 vCPU-minutes."]}}